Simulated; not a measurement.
{"formula": "Co2MnGe", "space_group": "Fm-3m", "property": "phonon spectrum", "method": {"name": "harmonic phonons by finite displacements in r²SCAN", "program": "The DFT code for the forces and phonopy 4.13 for the interpolation, with our own scripts for the force constants and sums", "known_error": "In our tests on crystals that r²SCAN makes magnetic metals, the highest optical frequency at Γ, without any longitudinal shift, was typically 4% from the measured one and at worst 19% (12 crystals), but it gave a stable ferromagnet (hcp Co) a large imaginary mode in two programs."}, "notes": ["The force constants are from frozen waves at 3 distinct wavevectors, on a superlattice that is at least 8 Å across.", "The electrons are smeared by 0.15 eV, which weakens any anomaly that comes from the Fermi surface.", "On a superlattice under 10 Å across the displacements may be off by 5% or more, since it has few of the long waves on which they rest.", "The sums over the modes are given whether or not the crystal survives to each temperature, and leave out anharmonicity, thermal expansion, the electrons' part and the spins' part.", "The k-points can move a metal's low modes far: in our tests a denser mesh raised one by half in one metal, and made a large imaginary one real in another.", "An instability that the Fermi surface causes between the calculated wavevectors could be missed, as could a weak one to a uniform strain.", "The Debye temperature is that of a Debye spectrum with the same mean frequency, and can lie far from the usual one, which rests on the sound waves.", "The dispersion's lines are in the reciprocal axes of the conventional cell, and run from Γ up to the wave that doubles the primitive cell. A point with * is interpolated, which is least sure for the lowest branches, and can make a real mode imaginary. On a superlattice under 10 Å across, a low mode with * can be off by half or more, as one was in our test of HfVGe.", "The remaining notes are on the crystal's structure and ground state.", "r²SCAN can give a metal moments that are too large, or that the real one lacks, and can choose the wrong order."], "structure": {"cell": {"a": 5.685}, "sites": [["Co", "8c", 0.25, 0.25, 0.25], ["Mn", "4a", 0, 0, 0], ["Ge", "4b", 0.5, 0.5, 0.5]], "relaxed_in": "r²SCAN", "starting_structure": "a calculated one from the Materials Project"}, "values": {"has_imaginary_modes": false, "highest_frequency_cm-1": 310, "optical_frequencies_at_gamma_cm-1": [222, 222, 222, 249, 249, 249, 282, 282, 282], "frequencies_at_zone_boundary_cm-1": {"X": [148, 148, 182, 203, 203, 209, 209, 221, 242, 287, 310, 310], "L": [150, 150, 150, 150, 200, 224, 242, 257, 257, 273, 285, 285]}, "dispersion_cm-1": {"(ζ, 0, 0)": {"ζ = 0": [0, 0, 0, 222, 222, 222, 249, 249, 249, 282, 282, 282], "ζ = 1/4*": [58, 58, 85, 206, 206, 218, 245, 258, 258, 284, 284, 284], "ζ = 1/2*": [113, 113, 160, 181, 181, 205, 235, 255, 255, 289, 294, 294], "ζ = 3/4*": [154, 154, 169, 169, 188, 219, 225, 236, 236, 290, 305, 305], "ζ = 1": [148, 148, 182, 203, 203, 209, 209, 221, 242, 287, 310, 310]}, "(ζ, ζ, 0)": {"ζ = 0": [0, 0, 0, 222, 222, 222, 249, 249, 249, 282, 282, 282], "ζ = 1/4*": [66, 80, 126, 196, 198, 215, 242, 258, 258, 285, 285, 286], "ζ = 1/2*": [116, 145, 172, 183, 203, 223, 227, 239, 242, 287, 292, 296], "ζ = 3/4*": [142, 170, 179, 197, 198, 200, 214, 222, 259, 290, 294, 306], "ζ = 1": [148, 148, 182, 203, 203, 209, 209, 221, 242, 287, 310, 310]}, "(ζ, ζ, ζ)": {"ζ = 0": [0, 0, 0, 222, 222, 222, 249, 249, 249, 282, 282, 282], "ζ = 1/8*": [45, 45, 80, 208, 215, 215, 251, 251, 257, 283, 283, 283], "ζ = 1/4*": [85, 85, 152, 194, 198, 198, 254, 254, 254, 285, 285, 287], "ζ = 3/8*": [120, 120, 176, 176, 192, 212, 238, 256, 256, 283, 285, 285], "ζ = 1/2": [150, 150, 150, 150, 200, 224, 242, 257, 257, 273, 285, 285]}}, "density_of_states": {"bin_width_cm-1": 20, "percent_of_modes": [0, 0, 0, 1, 1, 2, 4, 8, 10, 14, 8, 13, 12, 1, 21, 3]}, "mean_frequency_cm-1": 218, "mean_frequency_by_element_cm-1": {"Co": 220, "Mn": 240, "Ge": 193}, "debye_temperature_of_the_mean_frequency_K": 419, "widest_gap_cm-1": 0, "zero_point_energy_meV_per_atom": 40.6, "vibrational_free_energy_meV_per_atom": {"50 K": 41, "100 K": 39, "200 K": 27, "298 K": 5, "600 K": -105, "1000 K": -309}, "vibrational_entropy_J_per_K_mol_atoms": {"50 K": 0.9, "100 K": 5.8, "200 K": 17.2, "298 K": 25.9, "600 K": 42.4, "1000 K": 55.0}, "isochoric_heat_capacity_J_per_K_mol_atoms": {"50 K": 3.0, "100 K": 11.9, "200 K": 20.2, "298 K": 22.6, "600 K": 24.3, "1000 K": 24.7}, "isochoric_specific_heat_at_298_K_J_per_g_K": 0.369, "mean_on_site_force_constant_N_per_m": {"Co": 178, "Mn": 198, "Ge": 171}, "rms_displacement_along_one_axis_at_298_K_Å": {"Co": 0.061, "Mn": 0.059, "Ge": 0.061}, "rms_displacement_along_one_axis_at_0_K_Å": {"Co": 0.038, "Mn": 0.038, "Ge": 0.036}}, "ground_state": {"method": "r²SCAN", "program": "dft", "energy_above_hull_meV_per_atom": 0, "magnetic_order": "ferromagnetic"}, "notes_on_the_results": {"notes": ["The zone's boundary is listed only where a wave doubles the cell. The softest mode there has 49% of its kinetic energy on Ge and 42% on Co, and moves the atoms mostly across the wavevector. Ge moves furthest.", "The spectrum has no gap wider than 6 cm⁻¹.", "The forces are those of its calculated ferromagnetic order at 0 K."]}, "run_times": {"this_property": ["r²SCAN single point (4 atoms, 14×14×14 k-mesh, spin-polarised): 11 s on 4 vCPUs (AMD EPYC).", "r²SCAN single point, 6 runs (spin-polarised): from 54 s (4 atoms, 14×14×14 k-mesh) to 5.6 min (8 atoms, 1,372 k-points) on 16 vCPUs, summing to 16 min.", "phonopy, phonon spectrum and thermal properties from given force constants (4 atoms): 1 s on 4 vCPUs (AMD EPYC).", "phonopy, phonon density of states from given force constants (4 atoms): 1 s on 4 vCPUs (AMD EPYC).", "phonopy, phonon dispersion from given force constants (4 atoms): 1 s on 4 vCPUs (AMD EPYC).", "Together these used 4.3 vCPU-hours."]}}